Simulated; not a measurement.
{"property": "capture of carriers at a defect's level", "host": "silicon", "formula": "Si", "space_group": "Fd-3m", "defect": "N on a site of Si next to a vacancy of Si", "symbol": "N_Si–v_Si", "level": "(+1/0)", "series": ["Capture at the levels of N_Si–v_Si in silicon", "Capture at the (+1/0) level of N_Si in silicon, alone and with a neighbouring defect", "Capture at the (+1/0) level of v_Si in silicon, alone and with a neighbouring defect"], "method": "Every value is calculated by DFT, and not measured, in our plane-wave PAW DFT code. Each is under its method's name: the screened hybrid HSE06; DD-r²SCAN, which is r²SCAN with a share of 1/ε∞ = 0.089 of unscreened exact exchange; the middle-range hybrid HISS; or plain r²SCAN, whose gap is too narrow. The cell has 216 sites, on r²SCAN's lattice, with a shifted 2×2×2 k-mesh and smooth cutoffs centred on 480 eV (HSE06 and HISS) and 510 eV (DD-r²SCAN and r²SCAN). Each charge's start came from a search of many sites, shapes and spins in r²SCAN and HSE06, on an earlier build. HSE06 relaxed those starts. To find two states that a downhill path joins, one charge's structure is then given the other charge and relaxed. Each method relaxed both states at those spins, and followed each along the line through the minima, with closed shells kept unpolarised. Lower electronic states were searched for at both minima's structures, and not at the other points. The points take a looser SCF tolerance than the default, which moved a test's energy by under 0.2 meV. Where the carrier leaves its orbital on the defect, the difference of the two curves is extended as a straight line. Levels have Kumagai and Oba's correction (Phys. Rev. B 89, 195205), and count from that method's own band edges. Cross-sections follow Alkauskas, Yan and Van de Walle (Phys. Rev. B 90, 075202), on each method's anharmonic curves. All take HSE06's electron–phonon coupling with the bands within 26 meV of the edge, uncorrected for the cell's charge, and a point charge's Sommerfeld factor at HSE06's harmonic mean mass. That analysis is by our own code. There is no spin–orbit coupling, dispersion term, vibrational entropy or narrowing of the gap by vibrations.", "lab_check": {"result": "This kind missed most of the marks that were set before it was compared with measurements. Only its levels passed. The figures are HSE06's, mostly for Si, Ge and GaN, and no gate oxide or silicon nitride was checked.", "levels": "Passed in HSE06 and DD-r²SCAN, and missed in the other two. 55 of 57 were found, and missed by 0.13 eV on average (10% of the gap), and by up to 0.67. DD-r²SCAN's missed by 0.13, HISS's by 0.18 and r²SCAN's by 0.28. Differences within a host missed by 0.14 eV, which is 90% of their mean size, though those over 0.2 eV had the right sign in 93% of pairs. The only three in oxides (Ga₂O₃ and ZnO) were all about 0.4 eV too shallow (34 to 71% of their depth). HSE06's gaps of GaN and AlN are 8% too narrow, and the other hybrids' 5 to 16% too wide. Oxides' gaps may be further off.", "relaxation_energies": "Missed. 20 were too large by 0.17 eV on average (53% of the measured mean), as an offset and not a factor, and the other hybrids' were larger still. In GaN about 0.07 eV of that comes from how the measured ones are defined. Changes within a host were good to 28%, and those over 0.1 eV had the right sign in 96% of pairs. Ten phonon energies were 37% too low, largely as they leave out the ions beyond the cell.", "light": "Missed. All 16 energies were too low, by 0.45 eV on average (17%; DD-r²SCAN's missed by 12% and HISS's by 11%) and by up to 1.3 in ZnO, though changes over 0.2 eV within a host all had the right sign. Ten widths in GaN were within 11% on average, but their order was unreliable.", "cross_sections": "Missed badly. 30 of 44 got a value. The 16 that release under three times their relaxation energy were off by a median factor of 10, and by up to 10⁵. The other 14 were off by a median factor of about 6,000, and by up to 10¹⁰ or more, nearly all too low, as were all 7 at attractive centres.", "barriers": "Missed. The cross-sections' own had a value for only 11, which missed by 0.02 eV on average, or as much as their size. Of the 16 classical barriers on the curves, 8 were under 0.1 eV, and the rest were 0.12 to 2.3 eV. So a high barrier or a small cross-section here doesn't show that the real capture is slow."}, "known_error": "A random sample, of 69 levels of 25 defects, was repeated in HSE06 in a cell about twice as large, at one k-point. In gaps over 2 eV the levels moved by 0.3% of the gap on average, the relaxation energies by 1.5% of their mean and the barriers by 5% of theirs. In narrower gaps those were 1.3%, 7% and 27%, the last mostly in a few cases. Cross-sections typically moved under twofold, but at worst by over 10⁵ (in Ge). By the later, fuller set of those repeats, about one in nine distances between the minima, and one in seven Huang–Rhys factors, moved by 10% or more. Searching 26 crossings in all coordinates changed their barriers by about 20% of their mean, and lowered 5 by over 0.1 eV. In a small cell, VASP's HSE06 repeated 172 sums of the two relaxation energies to 0.3% of their mean in the wider gaps, and to 0.5% in the narrower. In one more it ended in another electronic state, and was 55% higher. A barrier that rests on an extended curve is rough. Searching 61 defects again, with three times the random moves, found a lower state at 7 of their 183 stable charges (4%).", "definitions": "Q is the mass-weighted distance along the straight line from the higher charge's minimum (x = 0) to the lower's (x = 1). A charge's relaxation energy is its energy at the other's structure above its own minimum. Its phonon energy is from the cell's curvature along Q about that minimum, and its Huang–Rhys factor counts the phonons in its relaxation. A barrier on the curves is the least classical energy at which the two states meet, with the carrier at its band's edge. Tunnelling or a crossing off the line can make a real activation energy far lower, and a repulsive centre's field adds to it. Marcus's is (released − λ)²/4λ, for the mean relaxation energy λ, where the two are within twofold. A capture is inverted if it releases more than the final charge's relaxation energy. Light's energies are vertical ones, between the level and that band's edge. They're given where they lie in the gap and both charges keep the carrier on the defect, and don't show that it glows. A width is at half height, for a Gaussian. It takes one vibration along the line for all those in the cell, and so is narrower than they would give wherever soft and stiff ones both take part. A cross-section is for direct capture by many phonons alone, into one final structure, and is the coefficient over √(3kT/m), with the density-of-states mass. It leaves out capture through excited or hydrogen-like states, other vibrations, Auger capture and light, so a real one can be far larger. The carrier is taken to be in its band, though many oxides trap holes by themselves. A host's atom between the sites, with an empty site beside it, has sometimes just swung aside by about 1 Å, with its bonds whole. A small v is a vacancy.", "notes_with_values_in_HSE06_unless_they_name_another_method": ["Some of these results are doubtful; see the notes after them."], "band_gap_eV": {"HSE06": 1.14, "DD-r²SCAN": 1.15, "HISS": 1.42, "r²SCAN": 0.77}, "level_above_valence_band_eV": {"HSE06": 0.2, "DD-r²SCAN": 0.18, "HISS": 0.33, "r²SCAN": 0.05}, "distance_between_the_minima_u½Å": {"HSE06": 1.9, "DD-r²SCAN": 3.53, "HISS": 3.93, "r²SCAN": 3.32}, "longest_move_of_an_atom_Å": {"HSE06": 0.19, "DD-r²SCAN": 0.34, "HISS": 0.39, "r²SCAN": 0.32}, "states": [{"charge": 1, "net_spin_μB": 0, "structure_in_HSE06": "One N lies 0.57 Å from a 4-fold site of Si, with 3 Si at 1.83 to 1.84 Å. A 4-fold site of Si is empty, 2.92 Å from the N.", "relaxation_energy_eV": {"HISS": 0.2, "r²SCAN": 0.12}, "phonon_energy_meV": {"HSE06": 19, "DD-r²SCAN": 12, "HISS": 13, "r²SCAN": 12}, "Huang_Rhys_factor": {"HSE06": 7.8, "DD-r²SCAN": 12.0, "HISS": 15.0, "r²SCAN": 10.0}}, {"charge": 0, "net_spin_μB": 1, "structure_in_HSE06": "One N lies 0.57 Å from a 4-fold site of Si, with 3 Si at 1.83 to 1.84 Å. A 4-fold site of Si is empty, 2.93 Å from the N.", "relaxation_energy_eV": {"HSE06": 0.16, "DD-r²SCAN": 0.23, "r²SCAN": 0.17}, "phonon_energy_meV": {"HSE06": 20, "DD-r²SCAN": 14, "HISS": 15, "r²SCAN": 13}, "Huang_Rhys_factor": {"HSE06": 7.9, "DD-r²SCAN": 16.0, "HISS": 10.0, "r²SCAN": 13.0}}], "electron_capture": {"reaction": "N_Si–v_Si(+1) + e⁻ → N_Si–v_Si(0)", "centre": "attractive", "energy_released_eV": {"HSE06": 0.94, "DD-r²SCAN": 0.97, "HISS": 1.09, "r²SCAN": 0.72}, "barrier_rests_on_an_extended_curve_in": "DD-r²SCAN, HISS and r²SCAN", "barrier_on_the_curves_eV": {"HSE06": "not found, as the level stops moving", "DD-r²SCAN": 1.21, "HISS": 1.12, "r²SCAN": 0.8}, "Marcus's_barrier_eV": {"HSE06": 0.99, "DD-r²SCAN": 0.82, "HISS": 1.2, "r²SCAN": 0.56}, "emitted_light_eV": {"HSE06": 0.78, "DD-r²SCAN": 0.74, "HISS": 0.94, "r²SCAN": 0.55}, "its_width_at_0_K_eV": {"HSE06": 0.13, "DD-r²SCAN": 0.11}, "absorbed_light_that_frees_the_carrier_eV": {"HSE06": 1.09, "DD-r²SCAN": 1.12, "HISS": 1.29}, "no_cross_section": "The curves give none."}, "hole_capture": {"reaction": "N_Si–v_Si(0) + h⁺ → N_Si–v_Si(+1)", "centre": "neutral", "energy_released_eV": {"HSE06": 0.2, "DD-r²SCAN": 0.18, "HISS": 0.33, "r²SCAN": 0.05}, "barrier_rests_on_an_extended_curve_in": "HSE06", "barrier_on_the_curves_eV": {"HSE06": 0.01, "DD-r²SCAN": 0.0, "HISS": 0.23, "r²SCAN": 0.02}, "Marcus's_barrier_eV": {"HSE06": 0.0, "DD-r²SCAN": 0.0, "HISS": 0.03, "r²SCAN": 0.01}, "emitted_light_eV": {"HSE06": 0.05, "HISS": 0.13}, "its_width_at_0_K_eV": {"HISS": 0.08}, "absorbed_light_that_frees_the_carrier_eV": {"HSE06": 0.36, "DD-r²SCAN": 0.41, "HISS": 0.48, "r²SCAN": 0.23}, "direct_multiphonon_cross_section_at_300_K_cm²": {"HSE06": 2.1e-14}, "in_HSE06": {"coupling_eV_per_u½Å": 0.02, "coupling_taken_at": "N_Si–v_Si(+1)", "Sommerfeld_factor_at_300_K": 1.0, "coefficient_at_300_K_cm³_per_s": 3.2e-07, "cross_section_cm²": {"150 K": 3.1e-14, "450 K": 1.5e-14}, "its_activation_energy_near_300_K_eV": -0.02}}, "agreement_between_methods": {"the_level_lies": {"in the gap's lower half": "HSE06, DD-r²SCAN, HISS and r²SCAN"}, "the_lower_barrier_on_the_curves_is": {"the hole's": "DD-r²SCAN, HISS and r²SCAN"}, "the_electron's_capture_is": {"inverted": "HSE06, DD-r²SCAN, HISS and r²SCAN"}, "the_hole's_capture_is": {"inverted": "HSE06, DD-r²SCAN and HISS", "not inverted": "r²SCAN"}, "range_of_λ_among_the_hybrids_as_percent_of_its_mean": 18}, "atoms_in_HSE06": {"orbital_that_takes_the_carrier": "By Löwdin's projections at x = 0.5 and one k-point, which can make like atoms differ, it has 48% on Si6 (mostly p), and 15% on the half of the atoms that is furthest from the defect.", "bonds_and_near_distances_that_change_most_Å_from_+1_to_0": ["Si4–Si5 3.192 → 2.918", "Si6–Si5 3.846 → 3.656", "Si6–Si4 3.845 → 3.656", "Si8–Si5 2.433 → 2.481", "Si4–Si7 2.433 → 2.481", "Si13–Si9 2.398 → 2.367", "Si14–Si10 2.398 → 2.367", "Si15–Si11 2.380 → 2.356", "Si12–Si8 2.425 → 2.442"], "shortest_distances_between_a_vacancy's_neighbours_Å": ["Si–Si 3.19 → 2.92 (3.85 in the perfect crystal)", "Si–Si 3.85 → 3.66 (3.85 in the perfect crystal)", "Si–Si 3.85 → 3.66 (3.85 in the perfect crystal)", "Si–N 4.24 → 4.18 (3.85 in the perfect crystal)", "Si–N 4.24 → 4.18 (3.85 in the perfect crystal)", "Si–N 4.57 → 4.41 (3.85 in the perfect crystal)"], "columns": "atom | place at x = 0, in Å from the defect's middle | move to x = 1, in Å | moments at x = 0 and 1, in μB", "nearest_atoms": ["N1 | 0.84 0.84 -0.85 | 0.00 0.00 0.00 | 0.00 0.00", "Si1 | 1.74 -0.47 -1.74 | -0.01 -0.01 0.00 | 0.00 0.00", "Si2 | -0.47 1.74 -1.74 | -0.01 -0.01 0.00 | 0.00 0.00", "Si3 | 1.74 1.74 0.49 | 0.00 0.00 0.00 | 0.00 0.00", "Si4 | -2.03 0.23 2.21 | 0.12 -0.08 0.01 | 0.00 0.04", "Si5 | 0.23 -2.03 2.21 | -0.08 0.12 0.01 | 0.00 0.04", "Si6 | -2.38 -2.38 -0.59 | 0.12 0.12 0.09 | 0.00 0.47", "Si7 | -3.40 1.72 0.86 | 0.05 -0.06 0.01 | 0.00 0.01", "Si8 | 1.72 -3.40 0.86 | -0.06 0.05 0.01 | 0.00 0.01", "Si9 | -0.81 -3.54 -1.86 | -0.06 0.00 -0.01 | 0.00 0.05", "Si10 | -3.54 -0.81 -1.86 | 0.00 -0.06 -0.01 | 0.00 0.05", "Si11 | -3.62 -3.62 0.93 | 0.02 0.02 -0.06 | 0.00 0.04", "Si12 | 3.15 -4.83 2.19 | -0.03 0.03 -0.01 | 0.00 0.00", "Si13 | -2.22 -4.91 -3.23 | 0.01 0.00 -0.01 | 0.00 0.04", "Si14 | -4.91 -2.22 -3.23 | 0.00 0.01 -0.01 | 0.00 0.04", "Si15 | -4.95 -4.95 -0.52 | 0.00 0.00 0.01 | 0.00 0.03"]}, "curves_in_HSE06": {"columns": "x | Q in u½Å | the cell's energy in eV above its own minimum, of N_Si–v_Si(+1) | of N_Si–v_Si(0). Brackets mark a point that the curve leaves out, as one charge's electrons are changing their state there or before it, and a dash one that wasn't obtained.", "points": ["-3.82 | -7.25 | 2.593 | –", "-2.84 | -5.41 | 1.409 | –", "-1.91 | -3.63 | 0.615 | (1.042)", "-0.96 | -1.82 | 0.149 | (0.557)", "0.00 | 0.00 | 0.000 | 0.163", "0.25 | 0.48 | 0.010 | 0.094", "0.50 | 0.95 | 0.038 | 0.043", "0.75 | 1.43 | 0.084 | 0.011", "1.00 | 1.90 | 0.148 | 0.000", "1.90 | 3.60 | (0.521) | 0.162", "2.69 | 5.11 | (1.063) | 0.643", "3.39 | 6.45 | (1.851) | 1.459", "4.03 | 7.66 | – | 2.688"]}, "host_crystal": {"primitive_cell_Å": ["0.0000 2.7221 -2.7221", "-2.7221 -2.7221 0.0000", "0.0000 2.7221 2.7221"], "supercell_matrix": [[-3, -6, -3], [-3, 0, 3], [-3, 0, -3]], "nearest_image_Å": 16.3, "means_over_directions_in_HSE06": {"optical_permittivity": 11.22, "static_permittivity": 11.2}, "masses_of_one_band_and_valley_in_HSE06": {"electron": {"density_of_states": 0.32, "harmonic_mean": 0.26}, "hole": {"density_of_states": 0.57, "harmonic_mean": 0.22}}}, "notes_on_the_results": {"notes_with_values_in_HSE06_unless_they_name_another_method": ["In HSE06 the level stops moving along the line before it reaches the conduction band. An excited state, which an extended curve may follow, or other motions could still take it there, so this doesn't show that electrons are captured slowly.", "In DD-r²SCAN, HISS and r²SCAN an atom ended over 0.25 Å from its start, so the values are for another structure than HSE06's.", "In HISS and r²SCAN the carrier changes its orbital on the defect between the minima. The curves keep to one orbital, so barriers beyond that change are less sure."]}, "run_times": ["HSE06 relaxation and search for lower electronic states in our DFT code, 3 runs (215 atoms): 36 to 53 s each on one H200.", "HSE06 in our DFT code: both charges' relaxations, the points of both curves, and the searches for lower electronic states (215 atoms): 457 s on one H200.", "HSE06 relaxation of the perfect supercell, and band edges in the primitive cell, in our DFT code (216 atoms): 28 s on one H200.", "HSE06 electron–phonon couplings with the band edges in our DFT code (215 atoms): 447 s on one H200.", "DD-r²SCAN in our DFT code: both charges' relaxations, the points of both curves, and the searches for lower electronic states (215 atoms): 682 s on one H200.", "DD-r²SCAN relaxation of the perfect supercell, and band edges in the primitive cell, in our DFT code (216 atoms): 21 s on one H200.", "HISS in our DFT code: both charges' relaxations, the points of both curves, and the searches for lower electronic states (215 atoms): 531 s on one H200.", "HISS relaxation of the perfect supercell, and band edges in the primitive cell, in our DFT code (216 atoms): 29 s on one H200.", "r²SCAN in our DFT code: both charges' relaxations, the points of both curves, and the searches for lower electronic states (215 atoms): 2,723 s on 32 vCPUs (AMD EPYC).", "r²SCAN relaxation of the perfect supercell, and band edges in the primitive cell, in our DFT code (216 atoms): 48 s on 32 vCPUs (AMD EPYC)."]}